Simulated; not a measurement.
{"formula": "Sr2MgN2", "space_group": "Ibam", "property": "effective masses", "method": {"name": "r²SCAN without spin–orbit coupling or phonons, as the bare bands' conductivity masses, averaged over each edge's carriers at 300 K", "program": "The DFT code and BoltzTraP2 26.3.1", "known_error": "In our tests against HSE06 with spin–orbit coupling, r²SCAN's mean masses were 8% off for the electrons of 12 semiconductors and 13% off for the holes of nine, which were mostly too light."}, "notes": ["A carrier's mass is the harmonic mean over directions.", "The distance to the next band is the least at one k-point, among the states within 0.1 eV of the edge.", "Coordinates of k are in the reciprocal axes of the conventional cell.", "The remaining notes are on the crystal's structure and ground state.", "The gap in r²SCAN is typically 20 to 30% too narrow, by our tests."], "values": {"electron_mass_mₑ": 0.47, "electron_masses_by_direction_mₑ": {"along c": 0.37, "along b": 0.44, "along a": 0.71}, "electron_density_of_states_mass_mₑ": 0.47, "effective_density_of_conduction_states_at_300_K_per_cm3": 8.2e+18, "conduction_bottom_at": "zone-boundary point k = (0, 1, 0)", "distance_to_the_next_conduction_band_eV": 0.95, "hole_mass_mₑ": 0.75, "hole_masses_by_direction_mₑ": {"along b": 0.49, "along c": 0.71, "along a": 1.8}, "hole_density_of_states_mass_mₑ": 0.8, "effective_density_of_valence_states_at_300_K_per_cm3": 1.8e+19, "valence_top_at": "zone-boundary point k = (0, 1, 0)", "distance_to_the_next_valence_band_eV": 0.51}, "structure": {"cell": {"a": 6.058, "b": 10.223, "c": 5.507}, "sites": [["Sr", "8j", 0.1418, 0.35, 0], ["Mg", "4a", 0, 0, 0.25], ["N", "8j", 0.2138, 0.1029, 0]], "relaxed_in": "r²SCAN", "starting_structure": "a calculated one from the Alexandria database"}, "ground_state": {"method": "r²SCAN", "program": "dft", "energy_above_hull_meV_per_atom": 70, "magnetic_order": "none"}, "run_times": {"this_property": ["r²SCAN single point with band energies, 3 runs (10 atoms, 72 k-points): from 12 s (bands at 58 k-points) to 17 s (bands at 120 k-points) on 4 vCPUs (AMD EPYC), summing to 41 s.", "r²SCAN single point with band energies, 3 runs (10 atoms, 72 k-points): from 5 s to 6 s (both of those: bands at 320 k-points) on 16 vCPUs (AMD EPYC), summing to 17 s.", "BoltzTraP2, band interpolation and Boltzmann transport (10 atoms, 3 bands, 387 irreducible k-points): 19 s on 4 vCPUs (AMD EPYC).", "Together these used 8.5 vCPU-minutes."]}}